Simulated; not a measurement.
{"formula": "Si3N4", "space_group": "Fd-3m", "property": "an insulator's quasiparticle gap, as photoemission measures it", "method": {"name": "a repeat of G₀W₀, starting from the crystal as relaxed in r²SCAN", "program": "VASP 6.6.1", "settings": {"start": "r²SCAN"}, "as_run": ["G₀W₀ was repeated only on a coarser k-mesh and with the smaller bases, with no estimate of the repeat's own error. The corrections for finer meshes and for the largest basis are our DFT code's in both results, and are unchecked."], "by_quantity": ["band gap, least direct gap: G₀W₀ from r²SCAN"], "the_first_calculation_in_general": "One step of many-body perturbation theory corrects a starting functional's band edges for screened exchange and correlation. Excitons, phonons and spin–orbit coupling, which usually lower absorption edges, are left out. Started from r²SCAN it averaged 0.1 eV above 24 simple solids' measured gaps, and started from HSE06 0.3, scattering by 0.2. From r²SCAN, shallow filled d levels left gaps too narrow, by 1.4 eV in CuCl and 0.5 in ZnO, probably partly because our basis is incomplete. Our DFT code calculates the quasiparticle levels. Our own scripts extrapolate them in plane waves and k-points, interpolate the corrections onto the crystal's denser bands, and for heavy atoms may estimate spin–orbit coupling from its effect in r²SCAN.", "caveats": ["Those differ slightly, which adds to the error of any difference between the runs, and can by itself fail a check."]}, "caution": "Some of these results are doubtful; see the notes after them.", "structure": {"origin_choice": 2, "cell": {"a": 7.73}, "sites": [["Si", "8a", 0.125, 0.125, 0.125], ["Si", "16d", 0.5, 0.5, 0.5], ["N", "32e", 0.2574, 0.2574, 0.2574]], "relaxed_in": "r²SCAN", "starting_structure": "a calculated one from the Open Quantum Materials Database"}, "values": {"band_gap_by_G₀W₀_from_r²SCAN_in_eV": 5.4, "least_direct_gap_by_G₀W₀_from_r²SCAN_in_eV": 5.44, "excess_of_the_least_direct_gap_over_the_band_gap_by_G₀W₀_from_r²SCAN_in_eV": 0.04}, "notes_on_the_results": {"notes": ["VASP repeated G₀W₀ from r²SCAN on the ground state's structure, with its own PAW files, on 27 k-points. A band edge lies off that mesh, so the two codes are taken to differ there as they do on it. VASP also repeated the runs that extrapolate the basis, up to a cutoff of 260 eV in the screening, on a coarse mesh. The corrections for finer meshes and higher cutoffs are our DFT code's.", "Band gap by G₀W₀: 5.40 eV with VASP's runs in place of those of our DFT code, against 5.45 from our DFT code alone. The least direct gap is 5.44 eV, against 5.51.", "G₀W₀ was repeated only on a coarser k-mesh and with the smaller bases, with no estimate of the repeat's own error. The corrections for finer meshes and for the largest basis are our DFT code's in both results, and are unchecked."]}, "run_times": {"this_calculation": ["VASP, G₀W₀@r²SCAN quasiparticle energies with their ground state, 4 runs (14 atoms): from 35 s (4 k-points, 288 bands, 100 eV screening cutoff) to 3.4 min (4 k-points, 1,136 bands, 260 eV screening cutoff) on 16 vCPUs, summing to 7.4 min."]}}